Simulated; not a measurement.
{"formula": "BaSr8", "space_group": "I4/mmm", "property": "plasma frequency and Fermi velocity", "method": {"name": "r²SCAN", "program": "The DFT code and BoltzTraP2 26.3.1", "known_error": "In our tests on 28 metals, its plasma frequencies missed the measured ones by 13% in the median and were mostly too high, most of all in the magnets Fe and FeSn, at 1.7 and 2.6 times the measured."}, "notes": ["BoltzTraP2 interpolated the bands from 692 irreducible k-points. The sums over the Fermi surface are at 300 K, without spin–orbit coupling. The plasma frequency is Drude's, unscreened. All electrons are taken to have one mean free path λ, which isn't calculated. Correlations that make electrons heavier are left out.", "These are the figures of the magnetic order that is given, and can change much with that order."], "caution": "The crystal's structure or ground state is in some doubt; see the notes after the results.", "values": {"plasma_frequency_eV": 2.66, "rms_fermi_velocity_1e5_m_per_s": 4.68, "resistivity_times_mean_free_path_1e-16_ohm_m2": 33.6, "lowest_plasma_frequency_eV": 2.61, "highest_plasma_frequency_eV": 2.75, "resistivity_times_mean_free_path_along_best_axis_1e-16_ohm_m2": 30.9, "resistivity_times_mean_free_path_along_worst_axis_1e-16_ohm_m2": 35.1, "spin_polarisation_of_current_percent": 21}, "structure": {"cell": {"a": 13.068, "c": 6.161}, "sites": [["Ba", "2a", 0, 0, 0], ["Sr", "8h", 0.3312, 0.3312, 0], ["Sr", "8i", 0.3354, 0, 0]], "relaxed_in": "r²SCAN", "starting_structure": "a calculated one from the Alexandria database"}, "ground_state": {"method": "r²SCAN", "program": "dft", "energy_above_hull_meV_per_atom": 12, "magnetic_order": "ferromagnetic", "kind_of_order_is_decided_in_this_method": false}, "notes_on_the_results": {"notes": ["The plasma frequency is 2.61 eV in the ab plane and 2.75 along c, with a root mean square of 2.66.", "The resistivity times λ is 35.1 × 10⁻¹⁶ Ω m² in the ab plane and 30.9 along c, with a harmonic mean of 33.6.", "The mean plasma frequency is 2.07 eV for the majority spin and 1.67 eV for the minority spin, which add in squares. In these sums the two spins have 0.37 and 0.36 states per eV and atom, with root-mean-square velocities of 5.12 and 4.18 × 10⁵ m/s. With one relaxation time, the current's spin polarisation is 21%, in favour of the majority spin.", "The remaining notes are on the crystal's structure and ground state.", "The magnetic order is undecided, since a rougher run with opposed spins, which are slight within the atomic spheres, ended near or below parallel spins and wasn't followed up. DFT often gives a metal weak moments that the real one lacks, so this one's may not be real."]}, "run_times": {"this_property": ["r²SCAN single point with band energies, 9 runs (9 atoms, 160 k-points, spin-polarised): from 33 s (bands at 48 k-points) to 78 s (bands at 692 k-points) on 16 vCPUs (AMD EPYC), summing to 9.2 min.", "BoltzTraP2, band interpolation and Boltzmann transport, 5 runs (9 atoms, 20 bands): from 6 s (26 irreducible k-points) to 11 s (692 irreducible k-points) on 4 vCPUs (AMD EPYC), summing to 38 s.", "Together these used 2.5 vCPU-hours."]}}